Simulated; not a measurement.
{"formula": "CuNi3O4", "space_group": "Cmmm", "property": "altermagnetism and spin splitting", "method": {"name": "r²SCAN+U (U = 3 eV on Cu and 2.4 eV on Ni)", "program": "dft", "known_error": "Its classing of a given order agreed with a second analysis for all 137 antiferromagnets in our tests, so it is as sure as the calculated order and structure."}, "notes": ["These values belong to the calculated collinear order, which may well not be the real one, and another order would have others.", "The remaining notes are on the crystal's structure and ground state.", "In our tests on ten oxides and oxychlorides of divalent Cu, the gap in r²SCAN with a U missed measured ones by 0.4 eV on average, and was from 1.0 too narrow to 0.4 too wide.", "r²SCAN+U can choose the wrong magnetic order, or give one to a crystal that really has none.", "Where Cu is beyond divalent, the gap and the moments can be false: r²SCAN with a U gave both to LaCuO₃, whose films are paramagnetic metals (Wang et al., arXiv:2504.07369, 2025)."], "caution": "The crystal's structure or ground state is in some doubt; see the notes after the results.", "values": {"is_altermagnet": false, "largest_spin_moment_within_a_sphere_μB": 1.66}, "structure": {"cell": {"a": 5.833, "b": 8.761, "c": 2.904}, "sites": [["Cu", "2a", 0, 0, 0], ["Ni", "2b", 0.5, 0, 0], ["Ni", "4f", 0.25, 0.25, 0.5], ["O", "4h", 0.2368, 0, 0.5], ["O", "4i", 0, 0.2706, 0]], "relaxed_in": "r²SCAN+U (U = 3 eV on Cu and 2.4 eV on Ni)", "starting_structure": "a calculated one from the Materials Project"}, "ground_state": {"method": "r²SCAN+U", "program": "dft", "energy_above_hull_meV_per_atom": 35, "magnetic_order": "antiferromagnetic", "kind_of_order_is_decided_in_this_method": false}, "notes_on_the_results": {"notes": ["In the calculated order, spins are opposed in all of the Cu–Cu pairs at 2.90 Å and in all of the Ni1–Ni1 pairs at 2.90 Å. An element's sites are numbered as they come in the structure. The real crystal's pattern can be another.", "It isn't an altermagnet, since a translation takes one spin's atoms to the other's, which makes the two spins' bands the same at every k-point. None of the orders that were searched is one.", "The remaining notes are on the crystal's structure and ground state.", "Another structure of this formula, one from the Materials Project in space group C2/m, lies 18 meV per atom below the crystal.", "The magnetic order is undecided, since the lowest states are too close to rank with confidence."]}}